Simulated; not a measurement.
{"property": "binding energies and charge levels of a defect pair", "host": "silicon", "formula": "Si", "space_group": "Fd-3m", "defect": "Ge on a site of Si next to Pt on a site of Si", "symbol": "Ge_Si–Pt_Si", "method": "The defects' values and the gaps are calculated by DFT, and not measured. The main ones are the hybrid HSE06's, with r²SCAN's beside them where those were obtained. The program is the DFT code, a plane-wave PAW code, at 420 eV, with one mean-value k-point in each supercell. In every functional the cell is held at r²SCAN's lattice, and the host's sites and the distances between them are r²SCAN's. At each charge r²SCAN relaxed many starts in the small cell (sites, bonds made or broken, spins and random moves), and the best of those in the main cell. HSE06 then relaxed the best few at the charges that might be stable, with further starts where a carrier might settle on one atom. In the main cell the lowest states' energies add r²SCAN's change from that k-point to a 2×2×2 mesh. Charged cells have Kumagai and Oba's correction (Phys. Rev. B 89, 195205), by our own code, with the static permittivity. Band edges are the perfect crystal's in the same functional, a hybrid's from a coarse mesh plus r²SCAN's change to a fine one, and they aren't shifted to the measured gap. As a check of the size, r²SCAN's lowest structures were relaxed again in the large cell. There is no spin–orbit coupling, dispersion term or vibrational energy. Each run's spin is collinear and fixed. Open shells with no net spin were tried only on dangling bonds in a covalent crystal, or where some moments had turned over by themselves. Holes on separate anions were mostly tried only with parallel spins, so their net spin is undecided.", "known_error": "Against 60 measured levels of pairs, most of them in Si and none a deep one in an oxide, this method's HSE06 missed by 0.09 eV on average and by at most 0.42, so close levels or spins may be in the wrong order, and 14 of the 60 came out metastable or at or beyond a band's edge. Against 18 measured binding energies HSE06 missed by 0.21 eV on average and by at most 0.74, nearly always binding too strongly. Other functionals' values weren't checked against measurements. Levels in wide-gap oxides and nitrides are probably less sure, since they move with the share of exact exchange. The large cell moved about 95% of r²SCAN's levels and bindings by 0.09 eV or less, though it tends to move a layered host's further. Searching 61 defects again, with three times the random moves, found a lower state in HSE06 for 5 of them, by 0.2 to 0.5 eV, and at 7 of 183 stable charges.", "definitions": "The two parts are nearest neighbours of their kinds of site, and an interstitial lies beside its partner or on an atom beside it. A binding energy is the separate parts' energy less the pair's, so it's positive where they attract. At a fixed charge the parts share it in the cheapest way that their counted states allow, which may leave a hole (h⁺) or an electron (e⁻) to the crystal. At a given Fermi level each has its own stable charge, and electrons come and go at that level. A neutral defect is the lowest of its neutral state and its charged ones with their carriers given to the crystal, at the band's edge or self-trapped. Each charge has the lowest sites, shape and spin that were found for it, so a level may join states on unlike sites. Levels are thermodynamic. Stable charges, structures and unlabelled values are HSE06's. A level at or just beyond an edge is of a localised state, and may lie inside the real gap, above all where HSE06's is too narrow. Another functional's values are for the same charges, from its own valence band, and may lie outside its own gap. They're left out where no such state was obtained in it, or its lowest isn't counted. A state isn't counted if a carrier has over 30% of its weight spread on the far half of the atoms, so shallow, hydrogen-like levels are missing, and such a donor or acceptor shows as charged across the gap. Nor is one in which the host breaks down at an extreme charge, by joining its anions with more holes than the parts bring or by further atoms leaving their sites, though most that have a milder charge's shape do count, as do most pairs with v_O at +2. Such states weren't searched in full. A state's energy is its cell's less the perfect cell's, with its electrons exchanged at the valence band's top and no reservoir for its atoms. Its nearest atoms are in Å from its middle. An atom's moment is the spin in its share of the cell, which can be a neighbour's dangling bond's. A small v is a vacancy.", "notes_with_values_in_HSE06_unless_they_name_another_method": ["Some of these results are doubtful; see the notes after them."], "band_gap_eV": {"HSE06": 1.14, "r2SCAN": 0.77}, "binding_energies": {"at_fixed_charge": [{"reaction": "Ge_Si(0) + Pt_Si(+2) → Ge_Si–Pt_Si(+2)", "binding_eV": {"HSE06": -0.01, "r2SCAN": -0.05, "r2SCAN_in_the_large_cell": -0.05}}, {"reaction": "Ge_Si(0) + Pt_Si(+1) → Ge_Si–Pt_Si(+1)", "binding_eV": {"HSE06": -0.06, "r2SCAN": -0.09, "r2SCAN_in_the_large_cell": -0.09}}, {"reaction": "Ge_Si(0) + Pt_Si(0) → Ge_Si–Pt_Si(0)", "binding_eV": {"HSE06": -0.08, "r2SCAN": -0.09, "r2SCAN_in_the_large_cell": -0.09}}, {"reaction": "Ge_Si(0) + Pt_Si(-1) → Ge_Si–Pt_Si(-1)", "binding_eV": {"HSE06": -0.14, "r2SCAN": -0.16, "r2SCAN_in_the_large_cell": -0.16}}], "by_fermi_level_in_HSE06": [{"fermi_level": "the valence band's top", "reaction": "Ge_Si(0) + Pt_Si(+2) → Ge_Si–Pt_Si(+2)", "binding_eV": {"HSE06": -0.01}}, {"fermi_level": "mid-gap", "reaction": "Ge_Si(0) + Pt_Si(0) → Ge_Si–Pt_Si(0)", "binding_eV": {"HSE06": -0.08}}, {"fermi_level": "the conduction band's bottom", "reaction": "Ge_Si(0) + Pt_Si(-1) → Ge_Si–Pt_Si(-1)", "binding_eV": {"HSE06": -0.14}}], "between_neutral_defects_in_HSE06": {"binding_eV": {"HSE06": -0.08}, "with_their_carriers_in_the_crystal": []}}, "stable_charges_in_HSE06": [2, 1, 0, -1], "charge_transition_levels": [{"transition": "(+2/+1)", "above_valence_band_eV": {"HSE06": 0.1, "r2SCAN": -0.02, "r2SCAN_in_the_large_cell": -0.01}, "below_conduction_band_in_HSE06_eV": 1.05}, {"transition": "(+1/0)", "above_valence_band_eV": {"HSE06": 0.41, "r2SCAN": 0.27, "r2SCAN_in_the_large_cell": 0.26}, "below_conduction_band_in_HSE06_eV": 0.73}, {"transition": "(0/-1)", "above_valence_band_eV": {"HSE06": 0.9, "r2SCAN": 0.7, "r2SCAN_in_the_large_cell": 0.74}, "below_conduction_band_in_HSE06_eV": 0.24}], "parts_alone": {"Ge_Si": {"stable_charges_in_HSE06": [0], "charge_transition_levels": []}, "Pt_Si": {"stable_charges_in_HSE06": [2, 1, 0, -1], "charge_transition_levels": [{"transition": "(+2/+1)", "above_valence_band_eV": {"HSE06": 0.05, "r2SCAN": -0.06, "r2SCAN_in_the_large_cell": -0.04}, "below_conduction_band_in_HSE06_eV": 1.09}, {"transition": "(+1/0)", "above_valence_band_eV": {"HSE06": 0.38, "r2SCAN": 0.27, "r2SCAN_in_the_large_cell": 0.26}, "below_conduction_band_in_HSE06_eV": 0.76}, {"transition": "(0/-1)", "above_valence_band_eV": {"HSE06": 0.84, "r2SCAN": 0.63, "r2SCAN_in_the_large_cell": 0.67}, "below_conduction_band_in_HSE06_eV": 0.3}]}}, "states": [{"method": "HSE06, with r²SCAN's change to the finer mesh in its energy", "charge": 2, "stable_for_fermi_levels_eV": [0.0, 0.1], "net_spin_μB": 0, "structure": "One Ge lies on a 4-fold site of Si, with 3 Si at 2.40 to 2.41 Å and 1 Pt at 2.47 Å. One Pt lies on a 4-fold site of Si, with 3 Si at 2.36 to 2.37 Å and 1 Ge at 2.47 Å. Those two atoms are 2.47 Å apart.", "energy_eV": {"HSE06": -15548.197}, "of_which_Kumagai_Oba_correction_eV": 0.474, "nearest_atoms": ["Ge -0.70 0.73 0.70", "Pt 0.70 -0.73 -0.70", "Si 2.06 0.65 -2.06", "Si 2.10 -2.07 0.66", "Si -0.66 -2.07 -2.10", "Si 0.76 2.07 2.06", "Si -2.06 2.07 -0.76", "Si -2.05 -0.75 2.05"]}, {"method": "HSE06, with r²SCAN's change to the finer mesh in its energy", "charge": 1, "stable_for_fermi_levels_eV": [0.1, 0.41], "net_spin_μB": 1, "structure": "One Pt lies on a 4-fold site of Si, with 3 Si at 2.35 to 2.37 Å and 1 Ge at 2.45 Å. One Ge lies on a 4-fold site of Si, with 3 Si at 2.38 to 2.42 Å and 1 Pt at 2.45 Å. Those two atoms are 2.45 Å apart. Its largest moments, in μB, are 0.24 on Si and 0.22 on Pt.", "energy_eV": {"HSE06": -15548.1}, "of_which_Kumagai_Oba_correction_eV": 0.146, "nearest_atoms": ["Pt -0.74 0.64 0.74", "Ge 0.74 -0.64 -0.74", "Si 0.70 2.05 1.96", "Si -1.95 2.05 -0.70", "Si -2.09 -0.74 2.10", "Si 2.11 0.74 -2.11", "Si -0.71 -2.05 -2.07", "Si 2.07 -2.05 0.71"]}, {"method": "HSE06, with r²SCAN's change to the finer mesh in its energy", "charge": 0, "stable_for_fermi_levels_eV": [0.41, 0.9], "net_spin_μB": 0, "structure": "One Ge lies on a 4-fold site of Si, with 3 Si at 2.37 Å and 1 Pt at 2.41 Å. One Pt lies on a 4-fold site of Si, with 3 Si at 2.33 Å and 1 Ge at 2.41 Å. Those two atoms are 2.41 Å apart.", "energy_eV": {"HSE06": -15547.69}, "of_which_Kumagai_Oba_correction_eV": 0, "nearest_atoms": ["Ge -0.69 -0.71 0.69", "Pt 0.69 0.71 -0.69", "Si -0.41 2.16 -2.15", "Si 2.14 2.15 0.41", "Si 2.13 -0.42 -2.13", "Si 0.76 -2.02 2.02", "Si -2.02 -2.02 -0.76", "Si -2.01 0.76 2.01"], "next_state_found": {"method": "HSE06, with r²SCAN's change to the finer mesh in its energy", "higher_by_eV": {"HSE06": 0.04}, "net_spin_μB": 2, "structure": "One Ge lies on a 4-fold site of Si, with 3 Si at 2.38 to 2.40 Å and 1 Pt at 2.44 Å. One Pt lies on a 4-fold site of Si, with 3 Si at 2.33 to 2.35 Å and 1 Ge at 2.44 Å. Those two atoms are 2.44 Å apart. Its largest moments, in μB, are 0.45 on Pt, 0.25 on Si, 0.24 on Ge and 0.14 on Si."}}, {"method": "HSE06, with r²SCAN's change to the finer mesh in its energy", "charge": -1, "stable_for_fermi_levels_eV": [0.9, 1.14], "net_spin_μB": 3, "structure": "One Ge lies on a 4-fold site of Si, with 3 Si at 2.39 Å and 1 Pt at 2.43 Å. One Pt lies on a 4-fold site of Si, with 3 Si at 2.32 to 2.33 Å and 1 Ge at 2.43 Å. Those two atoms are 2.43 Å apart. Its largest moments, in μB, are 0.71 on Pt, 0.26 on Si, 0.26 on Si, 0.25 on Si and 0.24 on Ge.", "energy_eV": {"HSE06": -15546.787}, "of_which_Kumagai_Oba_correction_eV": 0.044, "nearest_atoms": ["Ge 0.70 -0.70 0.70", "Pt -0.70 0.70 -0.70", "Si 0.68 2.02 -2.02", "Si -2.02 2.03 0.68", "Si -2.02 -0.68 -2.03", "Si 2.08 -2.08 -0.68", "Si -0.68 -2.08 2.08", "Si 2.08 0.68 2.08"], "next_state_found": {"method": "HSE06, with r²SCAN's change to the finer mesh in its energy", "higher_by_eV": {"HSE06": 0.01}, "net_spin_μB": 1, "structure": "One Ge lies on a 4-fold site of Si, with 3 Si at 2.39 to 2.40 Å and 1 Pt at 2.44 Å. One Pt lies on a 4-fold site of Si, with 3 Si at 2.30 to 2.33 Å and 1 Ge at 2.44 Å. Those two atoms are 2.44 Å apart. Its largest moments, in μB, are 0.24 on Pt and 0.20 on Ge."}}, {"method": "HSE06, with r²SCAN's change to the finer mesh in its energy", "charge": -2, "stable_for_fermi_levels_eV": null, "net_spin_μB": 0, "structure": "One Ge lies on a 4-fold site of Si, with 3 Si at 2.34 to 2.41 Å and 1 Pt at 2.40 Å. One Pt lies on a 4-fold site of Si, with 3 Si at 2.29 to 2.31 Å and 1 Ge at 2.40 Å. Those two atoms are 2.40 Å apart.", "energy_eV": {"HSE06": -15545.489}, "of_which_Kumagai_Oba_correction_eV": 0.283}], "search": {"charges_tried": [-4, -3, -2, -1, 0, 1, 2, 3, 4], "r2SCAN_relaxations_in_the_small_cell": 394, "r2SCAN_relaxations_in_the_main_cell": 20, "HSE06_relaxations": 7}, "host_crystal": {"lattice": "relaxed in r²SCAN", "primitive_cell_Å": ["0.0000 2.7221 -2.7221", "-2.7221 -2.7221 0.0000", "0.0000 2.7221 2.7221"], "atoms_Å": ["Si -2.0415 0.6805 -2.0416", "Si -0.6805 2.0416 2.0416"], "static_permittivity_in_r2SCAN_xx_yy_zz": [11.7, 11.7, 11.7], "supercells": {"small": {"atoms": 64, "nearest_image_Å": 10.9}, "main": {"atoms": 216, "nearest_image_Å": 16.3, "matrix": [[-3, -6, -3], [-3, 0, 3], [-3, 0, -3]], "k_point": [0.23, -0.23, -0.25]}, "large": {"atoms": 512, "nearest_image_Å": 21.8}}}, "notes_on_the_results": {"notes_with_values_in_HSE06_unless_they_name_another_method": ["Ge_Si–Pt_Si(0) has another spin within 0.1 eV, so its spin is undecided.", "Ge_Si–Pt_Si(-1) has another spin within 0.1 eV, so its spin is undecided.", "Pt_Si(0) has another spin within 0.1 eV, so its spin is undecided.", "Pt_Si(-1) has another spin within 0.1 eV, so its spin is undecided."]}, "run_times": ["search of many r²SCAN relaxations, four at a time, in the small cell, 12 runs (64 atoms): 478 to 1,046 s each on 16 vCPUs (AMD EPYC).", "r²SCAN relaxation, in the main cell, 24 runs: 70 to 440 s each on 8 vCPUs (AMD EPYC, Intel Xeon).", "HSE06 band edges, in the primitive cell (2 atoms): 7 s on 32 vCPUs (AMD EPYC).", "r²SCAN band edges, in the primitive cell, 2 runs (2 atoms): 6 to 14 s each on 32 vCPUs (AMD EPYC).", "HSE06 relaxation, in the main cell, 8 runs: 7 to 21 s each on one H100.", "r²SCAN single point, in the main cell on 2×2×2 k-points, 18 runs: 87 to 319 s each on 16 vCPUs (AMD EPYC).", "r²SCAN single point, in the main cell, 7 runs: 73 to 188 s each on 8 vCPUs (AMD EPYC).", "r²SCAN relaxation, in the large cell: 113 s on 32 vCPUs (AMD EPYC).", "r²SCAN relaxation, in the large cell, 5 runs: 9 to 16 s each on one H100."]}